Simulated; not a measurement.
{"formula": "CdGaPS", "space_group": "R3m", "property": "surface energy and band edges", "of": {"face": "(1 0 -1 1)", "terminations": ["S, with Ga at 0.39 Å beneath it as cut", "Cd, with P at 0.43 Å beneath it as cut"]}, "method": {"name": "r²SCAN on a slab", "program": "dft"}, "notes": ["The cut breaks 7.5 Cd–S (2.54 Å) and 3.7 Ga–P (2.39 Å) bonds per nm², for the two new faces together.", "The slab's two sides differ, so its energy and stress are their means, and any pair of numbers is in the order of the terminations.", "The slab is bare and stoichiometric. A learned potential (PET-OMat) chose its cut.", "The remaining notes are on the crystal's structure and ground state.", "The gap in r²SCAN is typically 20 to 30% too narrow, by our tests."], "caution": "Some of these results are doubtful; see the notes after them.", "values": {"mean_surface_energy_J_per_m2": null, "ionisation_energy_eV": null, "electron_affinity_eV": null}, "structure": {"cell": {"a": 3.949, "c": 19.997}, "sites": [["Cd", "3a", 0, 0, 0], ["Ga", "3a", 0, 0, 0.4949], ["P", "3a", 0, 0, 0.1261], ["S", "3a", 0, 0, 0.6112]], "relaxed_in": "r²SCAN", "starting_structure": "a calculated one, made by putting other elements into a structure from the Materials Project or the Crystallography Open Database and relaxing it with the learned potential PET-OMat", "slab": {"atoms": 28, "thickness_A": 23.6, "surface_cell": {"a": 3.95, "b": 7.04, "gamma": 106.3}}}, "ground_state": {"method": "r²SCAN", "program": "dft", "energy_above_hull_meV_per_atom": 39, "magnetic_order": "none"}, "notes_on_the_results": {"notes": ["As cut, the slab has an electric field inside, from a polar cut or from charge that passes between its sides, and it wasn't relaxed. Another termination of this face needn't have one. Such a field tilts a slab's levels, and makes its energy depend on its thickness. So its figures are unreliable, and none is given as a value."], "on_the_method": {"known_error": "None applies, since it gives no value."}}, "run_times": {"this_property": ["The learned potential PET-OMat, first guess at the structure, which DFT may not use (4 atoms): 11 s on 4 vCPUs (AMD EPYC).", "The learned potential PET-OMat, screening and relaxations of candidate slabs, 5 runs (at most 128 atoms): from 38 s (1 face) to 2.4 min (12 faces) on 16 vCPUs, summing to 5.5 min.", "r²SCAN relaxation in a fixed cell (28 atoms, 9 k-points, cell with vacuum, 4 steps): 45 s on 4 vCPUs (Intel Xeon 6975P-C).", "r²SCAN relaxation in a fixed cell (40 atoms, 9 k-points, cell with vacuum, 4 steps): 33 s on 16 vCPUs (AMD EPYC).", "r²SCAN single point, 12 runs: from 10 s (28 atoms, 9 k-points, cell with vacuum) to 2.6 min (32 atoms, 98 k-points, cell with vacuum) on 16 vCPUs (AMD EPYC), summing to 12 min.", "r²SCAN single point, 8 runs: from 7 s (4 atoms, 144 k-points) to 2.0 min (4 atoms, 2,450 k-points) on 4 vCPUs, summing to 4.8 min.", "r²SCAN single point with band energies (40 atoms, 9 k-points, bands at 20 k-points, cell with vacuum): 54 s on 16 vCPUs (AMD EPYC).", "r²SCAN single point with band energies (4 atoms, 108 k-points, bands at 1 k-point): 5 s on 4 vCPUs (AMD EPYC).", "HSE06 single point (4 atoms, 108 k-points): 7 s on 16 vCPUs (AMD EPYC).", "HSE06 single point (28 atoms, 4 k-points, cell with vacuum): 4.8 min on 16 vCPUs (AMD EPYC).", "Together these used 6.7 vCPU-hours.", "These runs were for 6 cuts of its faces together."]}}